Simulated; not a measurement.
{"formula": "C12H14N2O8S2", "space_group": "P2_1/c", "property": "relaxed structure and formation energy", "method": {"name": "r²SCAN+rVV10", "program": "dft", "known_error": "On molecular and organic crystals with hydrogen in our tests, none with a Hubbard U, it put 14 formation energies 0.1 eV per atom below their measured enthalpies, and made volumes 5% too small, on average. Its competing phases and elements may have used any of our builds. Put on one zero, their energies agreed within 0.13 meV per atom in nine of ten, but about one magnetic run in fifty ended in another state."}, "notes": ["The hull is built from a list of measured and predicted phases of these elements, in the same method. Most of those were relaxed by a learned potential and then loosely by DFT, which in a few left the potential's cell as it was.", "The formation energy leaves out zero-point energy, which matters with so much hydrogen.", "The cohesive energy is relative to free atoms, and not to free molecules.", "An organic compound can lie far above the hull and still keep, since its bonds change only over high barriers.", "The groups are judged by their atoms' distances, and leave out bonds to metals.", "A label such as C1 counts that element's sites, in the structure's order.", "The formation energy is relative to graphite, H₂ molecules, O₂ molecules, N₂ molecules and orthorhombic S₈.", "Our list of phases has no other structure of this formula, so none was compared.", "In a crystal of molecules, the gap in r²SCAN+rVV10 was typically 35 to 45% narrower than by G₀W₀ in our tests."], "caution": "Some of these results are doubtful; see the notes after them.", "structure": {"cell": {"a": 8.582, "b": 8.328, "c": 10.051, "beta": 90.04}, "sites": [["C", "4e", -0.0067, 0.0494, 0.0635], ["C", "4e", 0.2383, -0.0268, 0.797], ["C", "4e", 0.254, 0.6699, 0.4984], ["C", "4e", 0.3941, 0.5543, 0.2724], ["C", "4e", 0.4092, 0.7015, 0.4769], ["C", "4e", 0.481, 0.6426, 0.3632], ["H", "4e", 0.039, 0.5156, 0.6484], ["H", "4e", 0.0546, 0.1634, 0.0541], ["H", "4e", 0.1642, 0.0413, 0.7308], ["H", "4e", 0.1903, 0.7115, 0.5846], ["H", "4e", 0.3962, 0.1644, 0.1533], ["H", "4e", 0.4458, -0.0044, 0.6833], ["H", "4e", 0.4746, 0.7286, 1.0481], ["O", "4e", 0.0787, 0.2071, 0.3258], ["O", "4e", 0.0459, 0.5461, 0.9508], ["O", "4e", 0.269, 0.1367, 0.4959], ["O", "4e", 0.2467, -0.0282, 0.2946], ["N", "4e", 0.1719, 0.5832, 0.4093], ["S", "4e", 0.1731, 0.0825, 0.3862]], "relaxed_in": "r²SCAN+rVV10", "before_relaxation": {"source": "a measured one from the Crystallography Open Database", "space_group": "P2_1/c", "cell": {"a": 8.219, "b": 9.668, "c": 9.836, "beta": 98.36}, "sites": [["C", "4e", 0.0053, 0.0332, 0.0712], ["C", "4e", 0.2337, 0.0059, 0.8132], ["C", "4e", 0.2364, 0.6804, 0.4676], ["C", "4e", 0.3885, 0.5296, 0.2861], ["C", "4e", 0.3914, 0.719, 0.4438], ["C", "4e", 0.4681, 0.6423, 0.3511], ["H", "4e", 0.0533, 0.5313, 0.6397], ["H", "4e", 0.0714, 0.1153, 0.0744], ["H", "4e", 0.1774, 0.0841, 0.7682], ["H", "4e", 0.1815, 0.7328, 0.5303], ["H", "4e", 0.4243, 0.1677, 0.1674], ["H", "4e", 0.4405, 0.0239, 0.7223], ["H", "4e", 0.4456, 0.7026, 0.9902], ["O", "4e", 0.0398, 0.2012, 0.3409], ["O", "4e", 0.0668, 0.523, 0.962], ["O", "4e", 0.2267, 0.1821, 0.5525], ["O", "4e", 0.2821, 0.0536, 0.3512], ["N", "4e", 0.1619, 0.5697, 0.4032], ["S", "4e", 0.1627, 0.1189, 0.4235]]}}, "values": {"formation_energy_eV_per_atom": -0.376, "energy_above_hull_meV_per_atom": 301, "cohesive_energy_eV_per_atom": 4.69, "band_gap_eV": 3.4, "gap_is_direct": false, "least_direct_gap_eV": 3.43, "density_g_per_cm3": 1.75, "volume_Å3_per_atom": 9.45, "magnetic_order": "none", "covalent_groups_of_non_metals_per_formula_unit": {"C12H14N2": 1, "S2O8": 1}, "dimensions_of_bonding": 0, "is_polar": false, "nearest_neighbours_Å": {"C–H": 1.08, "C–N": 1.35, "O–S": 1.45, "O–O": 1.48}, "neighbours": {"C1": "2 H at 1.08 and 1.09 Å (109° apart), 1 N at 1.47 Å and 1 C at 1.52 Å (N–C–C 109°)", "C2 and C3": "1 H at 1.08 Å, 1 N at 1.35 Å and 1 C at 1.38 Å (N–C–C 120°)", "C4, C5 and C6": "1 H at 1.08 Å and 2 C at 1.38 to 1.39 Å (C–C–C 119 to 120°)", "H1, H2, H3, H4, H5, H6 and H7": "1 C at 1.08 to 1.09 Å", "O1, O3 and O4": "1 S at 1.45 Å", "O2": "1 O at 1.48 Å and 1 S at 1.66 Å (O–O–S 106°)", "N": "3 C (2 at 1.35 and 1 at 1.47 Å)", "S": "4 O (3 at 1.45 and 1 at 1.66 Å)"}, "lowest_mixture_of_other_formulas": [{"formula": "NH4HCO3", "space_group": "Pccn", "share_of_atoms": 0.526, "formation_energy_eV_per_atom": -0.965, "structure_is_from": "the Materials Project"}, {"formula": "C", "share_of_atoms": 0.263}, {"formula": "H2O", "space_group": "R-3", "share_of_atoms": 0.158, "formation_energy_eV_per_atom": -1.067, "structure_is_from": "the Materials Project"}, {"formula": "S", "share_of_atoms": 0.053}], "energy_above_that_mixture_meV_per_atom": 301}, "measured": ["The calculation began from the structure of COD 2019403 (Gholizadeh et al., Acta Crystallographica C, 2014, doi:10.1107/S2053229614000576)."], "notes_on_the_results": {"notes": ["DFT reaches this structure both by itself and after a learned potential has taken the relaxation's first steps. No distortion of lower symmetry was looked for, except any that an order of spins or orbitals brings, so the crystal may be unstable against one.", "The crystal's relaxation moved far from the starting structure.", "Its volume ends 7% smaller and its cell's b ends 14% shorter than in the measured structure from which it began. The calculation leaves out thermal and zero-point expansion.", "The strongest bonds, judged by their lengths, form separate C₁₂H₁₄N₂ and S₂O₈ groups, and the shortest contact between those is H–O at 2.31 Å. Between atoms other than H it is C–O at 3.00 Å.", "No moments survive from a start with parallel spins.", "The band gap is indirect, from the zone-boundary point k = (0.5, 0.5, 0) to the zone-boundary point k = (0, 0.5, 0). The least direct gap lies at the zone-boundary point k = (0, 0.5, 0). Here k is in the reciprocal axes of the conventional cell."]}, "run_times": {"relaxation_and_ground_state": ["The learned potential PET-MAD, first guess at the structure, which DFT may not use (76 atoms): 49 s on 4 vCPUs (AMD EPYC).", "r²SCAN+rVV10 single point, 2 runs (76 atoms, 12 k-points, spin-polarised): 18 to 21 s each on 16 vCPUs (Intel Xeon).", "r²SCAN+rVV10 relaxation, 5 runs (76 atoms): from 12 s (8 k-points, 2 steps) to 49 s (12 k-points, 22 steps) on 16 vCPUs, summing to 2.4 min.", "r²SCAN+rVV10 single point with band energies, 3 runs (76 atoms, 3×3×3 k-mesh): from 14 s (bands at 8 k-points) to 55 s (bands at 48 k-points) on 16 vCPUs (Intel Xeon), summing to 98 s.", "Together these used 78 vCPU-minutes."]}}